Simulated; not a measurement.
{"material": "amorphous Fe₇₂B₁₄Co₁₄", "nominal_atomic_percent": {"B": 14.0, "Co": 14.0, "Fe": 72.0}, "how_its_cells_were_made": "The learned potential PET-OMat-S 1.0 cooled 4 melts of about 100 atoms (starting temperature 2600 to 2900 K) at 71 to 80 K/ps, with its pressure corrected to DFT's, to 45% of their starting temperature, and then to 300 K in a few ps. VASP, in r²SCAN at one k-point, with collinear spin from a ferromagnetic start, then relaxed each glass's atoms and volume at 0 K. So fast a quench leaves more disorder than a real glass has, and the composition may really crystallise or unmix.", "cell": "Number 2 of 4. One cell's values scatter about the glass's.", "atoms_in_the_cell": {"B": 14, "Co": 14, "Fe": 72}, "structure": {"method": "A learned potential's quench, relaxed in r²SCAN by VASP.", "cubic_cell_side_angstrom": 10.319, "positions_angstrom": {"B": [[9.32, 7.09, 0.3], [7.91, 9.21, 6.07], [2.86, 3.73, 1.74], [0.12, 8.62, 3.3], [4.3, 6.37, 3.6], [4.41, 8.73, 1.7], [9.51, 6.62, 5.44], [6.27, 0.05, 3.56], [4.85, 9.97, 8.84], [8.13, 5.15, 2.79], [6.66, 5.59, 6.05], [9.46, 7.06, 8.85], [1.71, 5.05, 4.61], [1.85, 0.93, 3.28]], "Co": [[4.17, 2.88, 6.72], [3.82, 10.24, 3.02], [6.37, 4.8, 7.96], [6.31, 2.81, 9.01], [2.87, 1.08, 5.17], [7.69, 6.3, 9.53], [3.69, 4.78, 4.81], [0.9, 7.02, 4.42], [2.04, 4.6, 7.82], [1.66, 9.48, 4.28], [9.08, 3.1, 2.78], [1.54, 0.71, 10.02], [6.09, 9.6, 5.54], [2.46, 5.55, 2.79]], "Fe": [[6.5, 9.35, 1.63], [8.29, 4.89, 4.81], [4.09, 0.0, 0.53], [5.83, 3.8, 5.24], [5.44, 8.43, 9.99], [0.19, 1.58, 1.69], [4.84, 6.76, 1.58], [2.68, 6.79, 5.84], [9.24, 8.86, 1.65], [0.64, 6.95, 1.69], [2.8, 9.48, 8.94], [8.43, 4.07, 9.02], [4.18, 4.05, 8.87], [2.72, 1.66, 1.51], [10.2, 2.84, 7.45], [4.39, 8.25, 7.49], [0.51, 7.05, 7.24], [8.0, 0.91, 2.23], [8.0, 9.3, 3.84], [2.2, 3.15, 9.91], [6.71, 9.72, 7.87], [9.71, 2.82, 5.04], [1.87, 9.16, 6.77], [6.25, 4.77, 0.41], [6.36, 5.82, 3.67], [4.63, 4.6, 2.46], [9.88, 8.8, 5.42], [4.88, 6.3, 9.36], [10.27, 5.05, 3.41], [0.85, 4.18, 1.31], [6.4, 0.68, 10.08], [5.15, 7.04, 5.42], [2.92, 7.9, 3.03], [3.83, 9.12, 5.17], [2.82, 7.8, 0.52], [7.47, 1.85, 4.46], [2.0, 3.25, 5.82], [2.1, 1.69, 7.79], [7.95, 8.63, 9.84], [0.7, 0.94, 5.84], [0.35, 5.37, 9.39], [1.37, 9.67, 1.74], [4.15, 1.59, 9.08], [8.64, 0.76, 6.26], [2.93, 5.38, 0.31], [3.74, 2.67, 3.53], [4.16, 0.35, 7.0], [6.74, 3.51, 2.72], [8.59, 5.87, 7.24], [9.96, 0.5, 3.71], [0.25, 4.94, 6.08], [8.27, 1.52, 8.55], [9.22, 0.3, 0.07], [6.26, 1.69, 6.94], [7.6, 7.35, 5.39], [8.94, 7.04, 3.39], [8.99, 5.05, 0.99], [6.55, 7.25, 7.6], [8.97, 8.65, 7.66], [2.58, 6.88, 8.49], [4.64, 2.95, 0.71], [10.2, 2.59, 9.82], [1.36, 3.05, 3.48], [7.87, 2.62, 0.61], [0.09, 0.2, 8.15], [5.15, 1.31, 4.79], [7.37, 7.01, 1.54], [0.5, 8.44, 9.7], [5.57, 1.41, 2.19], [7.93, 3.38, 6.64], [4.41, 5.53, 7.0], [5.61, 8.24, 3.48]]}}, "density": {"method": "The volume that VASP's r²SCAN gave after the learned potential's quench.", "known_error": "Against 31 measured amorphous metals it was 3% high on average, and its root-mean-square error in a change was 9%.", "g_per_cm3": 7.55}}